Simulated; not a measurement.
{"formula": "Na3AsSe4", "space_group": "I-43m", "property": "Bader charges", "method": {"name": "r²SCAN+rVV10, with Bader's analysis of the density", "program": "our DFT code", "known_error": "In our tests on over 100 crystals, our DFT code's and VASP's mean charges of an element differed by 0.01 e in the median, and by about 0.3 e at most, in perchlorates, where our DFT code's match a calculation with all the electrons."}, "notes": ["A Bader charge is not an oxidation state: in a salt it's usually smaller, and in an alloy it also counts how the atoms share the space.", "Our own script averages the atoms' charges, and gives any maximum of the density on a bond between two like atoms of a non-metal or metalloid to those atoms."], "caution": "The crystal's structure or ground state is in some doubt; see the notes after the results.", "structure": {"cell": {"a": 7.302}, "sites": [["Na", "6b", 0, 0.5, 0.5], ["As", "2a", 0, 0, 0], ["Se", "8c", 0.1846, 0.1846, 0.1846]], "relaxed_in": "r²SCAN+rVV10", "starting_structure": "a calculated one, made by putting other elements into a structure from the Materials Project or the Crystallography Open Database and relaxing it with the learned potential PET-OMat"}, "values": {"mean_charges_e": {"Na": 0.86, "As": 0.63, "Se": -0.8}, "mean_basin_volumes_Å3": {"Na": 10.1, "As": 17.0, "Se": 36.8}}, "ground_state": {"method": "r²SCAN+rVV10", "program": "our DFT code", "energy_above_hull_meV_per_atom": 0, "magnetic_order": "none"}, "notes_on_the_results": {"notes": ["The remaining notes are on the crystal's structure and ground state.", "At its size, the gap in r²SCAN+rVV10 is typically 20 to 40% too narrow, by our tests, and can be under half the real one."]}, "run_times": {"this_property": ["Our DFT code, r²SCAN+rVV10 single point with Bader charges (8 atoms, 6×6×6 k-mesh): 20 s on 4 vCPUs (Intel Xeon)."]}}